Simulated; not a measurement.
{"formula": "CeBrCl2", "space_group": "P2_1/m", "property": "refractive index and optical absorption", "method": {"name": "r²SCAN+U by independent particles, moved to HSE06's gap, without excitons, local fields, phonons or spin–orbit coupling", "program": "dft", "known_error": "We have no test on magnets, and in our tests on 54 other crystals with direct gaps over 1.2 eV, it missed the refractive index measured below the gap by 3% on average."}, "notes": ["Spin–orbit coupling, which is left out, splits a partly filled f shell, and may change the gap and this spectrum markedly.", "The onsets share the error of HSE06's gap. We have no test on such magnets, and in our tests on 44 magnetic insulators of 3d metals HSE06 missed the measured gap by 0.7 eV on average.", "Coordinates of k are in the reciprocal axes of the conventional cell.", "The remaining notes are on the crystal's structure and ground state.", "In our tests on UO₂, CeO₂ and CeF₃, the gap in r²SCAN+U was about 1 to 3 eV too narrow (against the measured gaps in Chen and Kaltsoyannis, J. Phys. Chem. C 126, 11426, 2022; Lukens et al., Chemical Science, 2023; and Itoh et al., Journal of Luminescence, 2009).", "r²SCAN+U can choose the wrong magnetic order, or give one to a crystal that really has none."], "caution": "Some of these results are doubtful; see the notes after them.", "values": {"refractive_index_at_long_wavelengths": 1.84, "electronic_permittivity": 3.37, "refractive_index_at_589_nm": 1.86, "refractive_index_at_589_nm_by_polarisation": {"at 3° from a": 1.83, "nearly perpendicular to the ab plane": 1.86, "along b": 1.89}, "birefringence_at_long_wavelengths": 0.056, "birefringence_at_589_nm": 0.06, "abbe_number": 47, "onset_of_direct_absorption_at_1_per_μm_eV": 4.66, "onset_above_band_gap_eV": 0.04, "onset_of_direct_absorption_at_10_per_μm_eV": 6.46, "direct_absorption_at_589_nm_per_μm": 0, "efficiency_of_an_ideal_solar_cell_0.5_μm_thick_by_direct_absorption_percent": 0.0}, "structure": {"cell": {"a": 7.461, "b": 4.355, "c": 7.726, "beta": 117.36}, "sites": [["Ce", "2e", 0.1705, 0.25, 0.3366], ["Br", "2e", 0.7833, 0.25, 0.9213], ["Cl", "2e", 0.1008, 0.25, 0.6858], ["Cl", "2e", 0.5967, 0.25, 0.4042]], "relaxed_in": "r²SCAN+U (U = 1 eV on Ce)", "starting_structure": "a calculated one from the Open Quantum Materials Database"}, "ground_state": {"method": "r²SCAN+U", "program": "dft", "energy_above_hull_meV_per_atom": 0, "magnetic_order": "ferromagnetic", "kind_of_order_is_decided_in_this_method": false}, "notes_on_the_results": {"notes": ["Every transition is moved up by 2.66 eV, which makes the least direct gap 4.62 eV, as in HSE06. That is also its band gap.", "The transition across r²SCAN+U's least direct gap, at the zone-boundary point k = (0.5, 0, 0), is forbidden or nearly so: its Kane energy 2|p|²/m is under 0.01 eV. No transition at that point up to 3.0 eV higher has a mean Kane energy of 1 eV.", "The polarisations' onsets lie close together: their spread, from where one reaches 1 per μm to where all do, is 0.02 eV.", "Up to 12 eV, the mean ε₂, smoothed by 0.1 eV, has peaks of 1.4 at 6.7 eV and 6.8 at 9.7 eV.", "The shift exceeds the gap that it corrects, so the strength of the absorption near the edge is uncertain. Where that absorption is strong, the index is uncertain too, even at long wavelengths. In a magnet one shift for all transitions is crude, and those within an ion's own shell, which colour many such crystals, are missing. Its magnetic order, with its orbitals, has less symmetry than the given structure, and so adds to any difference between polarisations. Domains, or warmth, would average that part out. r²SCAN+U misplaces the f levels of Ce, so the transitions from or to them are unreliable.", "The remaining notes are on the crystal's structure and ground state.", "The magnetic order is undecided, since the lowest states are too close to rank with confidence.", "The gap depends on the order: in r²SCAN+U and on the same k-points, another state, with opposed spins and no net moment, has a gap that is 0.08 eV wider."]}, "run_times": {"this_property": ["HSE06 single point with band energies, with its SCF unconverged, 2 runs (8 atoms, 45 k-points, bands at 7 k-points, spin-polarised): 46 to 74 s each on 16 vCPUs (Intel Xeon).", "PBEsol+U single point, 3 runs (8 atoms, 12 k-points, spin-polarised): 19 to 89 s each on 4 vCPUs (Intel Xeon), summing to 2.2 min.", "PBEsol+U search for the lowest filling of the orbitals (8 atoms, 12 k-points, spin-polarised, light settings): 79 s on 4 vCPUs (Intel Xeon).", "HSE06 single point with band energies (8 atoms, 45 k-points, bands at 7 k-points, spin-polarised): 3.2 min on 16 vCPUs (Intel Xeon).", "r²SCAN+U single point with independent-particle optics, 2 runs (8 atoms, 180 k-points, spin-polarised): 70 s (1 k-point for the optics, 40 empty bands) and 4.7 min (65 empty bands, k·p interpolation between the k-points) on 16 vCPUs (Intel Xeon).", "Together these used 3.2 vCPU-hours."]}}